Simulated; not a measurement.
{"formula": "La4Ni2InB6", "space_group": "R-3m", "property": "electric field gradients and quadrupole couplings", "method": {"name": "r²SCAN", "program": "our DFT code", "known_error": "In our tests on 74 crystals, 83 quadrupole couplings of various elements lay typically 10% from the measured ones, and within 25% four times in five, though small ones can be far off."}, "notes": ["The gradients are for atoms at rest. Vzz is the tensor's principal value of largest size. A coupling is the size of eQVzz/h, for the isotope's tabulated quadrupole moment Q (Stone, IAEA, INDC(NDS)-0833, 2021). A site's number counts its element's sites in the structure's order.", "Spin–orbit coupling is left out, which can move the gradients at and beside In. In our tests it moved some heavy elements' by next to nothing, and Bi's in Bi₂Se₃ by over half.", "The gradient at Ni is less sure than the known error says. In our repeats of gradients over 0.3 × 10²¹ V/m² that passed our other checks, our DFT code's and VASP's sizes differed by over a quarter at 17 of 48 sites of Ni and 12 of 44 of Ir, against 4% of all others."], "caution": "Some of these results are doubtful; see the notes after them.", "structure": {"cell": {"a": 5.408, "c": 24.449}, "sites": [["La", "6c", 0, 0, 0.2549], ["La", "6c", 0, 0, 0.4107], ["Ni", "6c", 0, 0, 0.1218], ["In", "3a", 0, 0, 0], ["B", "18g", 0.3302, 0, 0.5]], "relaxed_in": "r²SCAN", "starting_structure": "a calculated one, made by putting other elements into a structure from the Materials Project or the Crystallography Open Database and relaxing it with the learned potential PET-OMat"}, "values": {"sites": {"La1": {"Vzz_1e21_V_per_m2": -22.2, "asymmetry": 0.0, "isotope": "139La", "quadrupole_coupling_size_MHz": 111, "highest_NQR_line_MHz": 23.7}, "La2": {"Vzz_1e21_V_per_m2": -21.8, "asymmetry": 0.0, "isotope": "139La", "quadrupole_coupling_size_MHz": 109, "highest_NQR_line_MHz": 23.3}, "Ni": {"Vzz_1e21_V_per_m2": -3.64, "asymmetry": 0.0, "isotope": "61Ni", "quadrupole_coupling_size_MHz": 14.2, "highest_NQR_line_MHz": 7.12}, "In": {"Vzz_1e21_V_per_m2": 8.19, "asymmetry": 0.0, "Vzz_axis": "along c (towards a neighbouring Ni)", "isotope": "115In", "quadrupole_coupling_size_MHz": 153, "highest_NQR_line_MHz": 25.5}, "B": {"Vzz_1e21_V_per_m2": 0.73, "asymmetry": 0.18, "isotope": "11B", "quadrupole_coupling_size_MHz": 0.719, "highest_NQR_line_MHz": 0.361}}}, "ground_state": {"method": "r²SCAN", "program": "our DFT code", "energy_above_hull_meV_per_atom": 21, "magnetic_order": "none"}, "notes_on_the_results": {"notes": ["By Löwdin's projections, In's p orbital along the axis of Vzz holds 0.73 electrons, and the two across it 0.87 each on average. These counts move charge from anions to cations, so they compare only between sites with like neighbours, and to about 0.03 electron. In our tests an imbalance of under 0.2 electron followed the gradient poorly.", "At La1, La2, Ni and B, a coarser mesh of k-points may change the gradient by up to a quarter, or by 0.04 × 10²¹ V/m² where it is small."]}, "run_times": {"this_property": ["Our DFT code, r²SCAN single point with electric field gradients (13 atoms, 1,323 k-points): 14 s on 16 vCPUs (AMD EPYC).", "Our DFT code, r²SCAN single point with electric field gradients (13 atoms, 500 k-points): 23 s on 4 vCPUs (AMD EPYC).", "Our DFT code, r²SCAN single point (13 atoms, 500 k-points): 23 s on 4 vCPUs (AMD EPYC).", "Together these used 6.8 vCPU-minutes."]}}